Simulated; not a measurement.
{"formula": "Gd3MoO7", "space_group": "P2_12_12_1", "property": "a calculation that gave no result", "of": {"calculation": "a core-hole calculation", "settings": {"element": "Mo", "functional": "r2scan+u"}}, "method": {"name": "a core-hole calculation in r²SCAN+U, for the crystal as relaxed in r²SCAN+U (U = 2.7 eV on Mo)", "program": "dft"}, "notes": ["The remaining notes are on the crystal's structure and ground state.", "The gap in r²SCAN+U may be too narrow, but a U on Mo or W can also open a gap in a crystal that is really a metal.", "r²SCAN+U can choose the wrong magnetic order, or give one to a crystal that really has none."], "structure": {"cell": {"a": 7.489, "b": 7.473, "c": 10.569}, "sites": [["Gd", "4a", 0.038, 0.0134, 0.2443], ["Gd", "4a", 0.1987, 0.2535, 0.5173], ["Gd", "4a", 0.217, 0.2444, 0.9673], ["Mo", "4a", 0.004, 0.5, 0.7495], ["O", "4a", 0.0006, 0.7674, 0.3826], ["O", "4a", 0.038, 0.7483, 0.116], ["O", "4a", 0.0892, 0.2539, 0.7432], ["O", "4a", 0.1244, 0.5535, 0.6023], ["O", "4a", 0.1799, 0.9626, 0.6246], ["O", "4a", 0.1977, 0.5323, 0.8724], ["O", "4a", 0.2169, 0.961, 0.8725]], "relaxed_in": "r²SCAN+U (U = 2.7 eV on Mo)", "starting_structure": "a calculated one from the Materials Project"}, "ground_state": {"method": "r²SCAN+U", "program": "dft", "energy_above_hull_meV_per_atom": 0, "magnetic_order": "antiferromagnetic"}, "notes_on_the_results": {"notes": ["The DFT code gave no binding energy, since with the hole the supercell's moments or occupations changed by more than it allows for a hole."]}, "run_times": {"this_calculation": ["r²SCAN+U single point (44 atoms, 18 k-points, spin-polarised): 34 s on 16 vCPUs (AMD EPYC).", "PBEsol+U DFPT permittivity and Born charges with their ground state (44 atoms, 36 k-points, further k-points of its own for the field's response, spin-polarised): 6.1 min on 16 vCPUs (AMD EPYC).", "pydefect, image-charge correction: 3 s on 4 vCPUs (AMD EPYC).", "r²SCAN+U ΔSCF core-level binding energy from a ground state and a core-hole run, with its final state rejected (88 atoms, 9 k-points, spin-polarised): 20 min on 16 vCPUs (AMD EPYC).", "Together these used 7.0 vCPU-hours."]}}